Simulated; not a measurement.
{"formula": "TlPb2LaS4", "space_group": "P2/m", "property": "band gap", "method": {"name": "HSE06, without phonons or spin–orbit coupling, but for the values that name the coupling", "program": "dft", "known_error": "In our tests on 56 compounds of Tl, Pb or Bi, HSE06 without spin–orbit coupling missed the measured gap by 0.5 eV on average, and was usually too wide."}, "notes": ["HSE06's band edges were sought on its k-mesh, at points where the ground state's bands lie at or near their edges, and where its own levels pointed to a narrower gap. So a place that symmetry doesn't fix is usually taken from those bands, and is only rough.", "The change that spin–orbit coupling makes to the gap is from HSE06 made self-consistent with it.", "In our tests on 16 gaps under 4 eV, HSE06 with the coupling was 0.2 eV narrower than measured on average, and it can be 1 eV narrower in an ionic crystal.", "Coordinates of k are in the reciprocal axes of the conventional cell.", "The remaining notes are on the crystal's structure and ground state.", "The ground state's two gaps alone don't show whether spin–orbit coupling has inverted the bands."], "caution": "Some of these results are doubtful; see the notes after them.", "values": {"band_gap_eV": 1.19, "gap_type": "indirect, but nearly direct", "valence_top_at": "Γ", "conduction_bottom_at": "near k = (0.24, 0, 0.18)", "least_direct_gap_eV": 1.21, "least_direct_gap_at": "Γ", "band_gap_with_spin_orbit_eV": 0.74, "gap_type_with_spin_orbit": "indirect", "least_direct_gap_with_spin_orbit_eV": 0.8}, "structure": {"cell": {"a": 7.292, "b": 4.243, "c": 7.38, "beta": 108.7}, "sites": [["Tl", "1a", 0, 0, 0], ["Pb", "1e", 0.5, 0.5, 0], ["Pb", "1g", 0.5, 0, 0.5], ["La", "1f", 0, 0.5, 0.5], ["S", "2m", 0.245, 0, 0.734], ["S", "2n", 0.2551, 0.5, 0.2715]], "relaxed_in": "r²SCAN+rVV10", "starting_structure": "a calculated one from the Alexandria database"}, "ground_state": {"method": "r²SCAN+rVV10", "program": "dft", "energy_above_hull_meV_per_atom": 58, "band_gap_eV": 0.93, "band_gap_with_spin_orbit_eV": 0.5, "magnetic_order": "none"}, "notes_on_the_results": {"notes": ["In so narrow a gap the coupling may have inverted the bands, which this calculation doesn't check."]}, "run_times": {"this_property": ["HSE06 single point with band energies, 2 runs (8 atoms): 25 s (80 k-points, bands at 5 k-points) and 28 s (45 k-points, bands at 8 k-points) on 16 vCPUs (Intel Xeon).", "HSE06+SOC single point with band energies (8 atoms, 45 k-points, bands at 2 k-points): 2.5 min on 16 vCPUs (Intel Xeon).", "Together these used 54 vCPU-minutes."]}}